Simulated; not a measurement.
{"formula": "La10Si8O3", "space_group": "P6/mmm", "property": "a calculation that gave no result", "of": {"calculation": "a search for hops in a learned potential", "settings": {"ion": "O", "by": "interstitial"}}, "method": {"name": "a search for hops in a learned potential, for the crystal as relaxed in r²SCAN", "program": "UPET 0.3.1, and the DFT code"}, "structure": {"cell": {"a": 10.982, "c": 4.679}, "sites": [["La", "1a", 0, 0, 0], ["La", "3g", 0.5, 0, 0.5], ["La", "6l", 0.2097, 0.4194, 0], ["Si", "2d", "1/3", "2/3", 0.5], ["Si", "6k", 0.2172, 0, 0.5], ["O", "3f", 0.5, 0, 0]], "relaxed_in": "r²SCAN", "starting_structure": "a measured one from the Crystallography Open Database"}, "ground_state": {"method": "r²SCAN", "program": "dft", "energy_above_hull_meV_per_atom": 8, "magnetic_order": "none"}, "notes_on_the_results": {"notes": ["No barrier is given for interstitial O, since the search in the learned potential failed to reach the saddle of a hop that may decide the barrier, and a second search, in PET-OMat, gave no sound path either. So DFT had no sound path to calculate. The search ran in the learned potential PET-MAD, in a supercell of 63 atoms that repeats every 11.0 Å, with the crystal's lattice held. The interstitial and its saddles were then relaxed again in a cell of 189 atoms (17.8 Å), whose energies are given. In PET-MAD the perfect supercell is slightly unstable: relaxed from small random shifts, its atoms end up to 0.18 Å from their sites, and its energy falls by 0.5 meV per atom, or 0.03 eV in all. The hops are those of the distorted supercell, with one of each kind standing for the rest. The interstitial can rest in several forms. Form A is a pair of O atoms 2.35 Å apart that share one O site. Form B, which is 0.29 eV higher, is at (0.00, 0.30, 0.24), with 1 Si at 1.73 Å and 3 La at 2.40 to 2.45 Å. Form C, which is 0.21 eV higher, is a pair of O atoms 2.28 Å apart that share one O site. Form D, which is 0.37 eV higher, is at (0.25, 0.51, 0.50), with 1 Si at 1.74 Å and 4 La at 2.50 to 2.69 Å. Form E, which is 0.47 eV higher, is at (0.33, 0.67, 0.18), with 1 Si at 1.77 Å and 3 La at 2.41 to 2.48 Å. Energies are counted from the interstitial's lowest form. The interstitial's lowest hops are one from form C to form B, in which 2 atoms move together, by 1.45 and 1.02 Å, with its saddle at 0.77 eV; one from form D to form E, of 2.10 Å, at 0.90 eV; one from form B to form B, of 2.21 Å along c, at 1.13 eV; one from form A to form C, in which the interstitial only turns in place, 2 atoms moving by 1.78 and 1.48 Å, at 1.15 eV; one from form E to form E, of 1.67 Å, at 1.29 eV. Of 13 candidate hops, 7 were followed to a saddle. As the potential relaxes them, without DFT, the hops that it followed to a saddle cross the crystal along c at 1.29 eV, which fails a check and may be far off. That figure doesn't count as a value. Halfway along, and roughly relaxed by the potential in the smaller cell, one hop whose saddle wasn't reached lies at 0.51 eV. The search broke down there, so that is no result. Its band had its highest image at 31.63 eV when given up, which is no result either. The search was then repeated with PET-OMat as the potential. As the potential relaxes them, without DFT, the hops that it followed to a saddle cross the crystal along c at 0.98 eV, which is at best an upper limit. That figure doesn't count as a value. As the potential relaxes it, a form of the interstitial has equivalent places 0.4 Å apart, which the search counts as one. No saddle was sought for the step between them, so if the path needs that step, the barrier may be higher. Halfway along, and roughly relaxed by the potential in the smaller cell, one hop whose saddle wasn't reached lies at 0.51 eV. The search broke down there, so that is no result. Its band had its highest image at 21.47 eV when given up, which is no result either. Every barrier, place, length and energy here, but the perfect crystal's, comes from structures that the learned potential relaxed and DFT didn't. Fixed settings of the search for hops, unless a run says otherwise: BFGS relaxes the defect's forms to 0.015 eV/Å or for 150 steps, whichever comes first. Each hop is first relaxed halfway along, in up to 5 of the roomiest ways past the atoms in between. Only hops that may bear on a barrier, and a few more, get a band, by one of those ways. Another way gets one only if its middle lies below that band's top, so a lower way can be missed. A band starts with 5 to 9 images between its ends, and has springs of 1 eV/Å² and the improved tangent. FIRE moves it to 0.3 eV/Å or for 25 steps, and then, with its top image climbing and looser limits for the others, to 0.04 eV/Å or for 80 steps. A band that passes a resting place is split there. A top image that hasn't settled is then moved on its own, by BFGS. A hop is given up if its ends relax to other places, if over 0.12 eV/Å is left on its top image, or if an atom jumps over 2.2 Å between images. In a larger cell BFGS relaxes each form and saddle to 0.01 eV/Å or for 110 steps, with a saddle kept from moving along its band. Any band still running 120 minutes into the search is stopped, and so is any relaxation at 180 minutes. Within one search, any second potential only recalculates the energies, with no atom moved, and its figures aren't given here."]}, "run_times": {"this_calculation": ["The learned potential PET-MAD, relaxations and nudged elastic bands for an interstitial's hops, then single points of the smaller cell in PET-OMat (64 atoms, at least 7 paths, minima and saddles relaxed again with 190 atoms): 12 min on 16 vCPUs (AMD EPYC).", "The learned potential PET-OMat, relaxations and nudged elastic bands for an interstitial's hops, then single points of the smaller cell in PET-MAD (64 atoms, at least 7 paths, minima and saddles relaxed again with 190 atoms): 12 min on 16 vCPUs (AMD EPYC).", "Together these used 6.6 vCPU-hours."]}}